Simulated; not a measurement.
{"molecule": "MoOF3", "what": "The cross section and rate for the ionisation of trifluorooxomolybdenum by electrons, with its polarisability, in the gas", "formula": "F3MoO", "about": "Each species is calculated as one molecule in vacuum, in its lowest form found. Molecules are chosen to fill series, and some have never been made.", "series": ["The ions of MOF3, in the gas", "The ions of Mo(O)X3, in the gas", "The ions of MoOFₙ, in the gas"], "method": {"structure": "The lowest form found of the neutral, a doublet, from starts that the learned potential OrbMol-v2 proposed. It was relaxed in ωB97X-D3(BJ), in PySCF.", "cross_section": "The binary-encounter-Bethe (BEB) model of Kim and Rudd (Phys. Rev. A 50, 3954), a formula with no fitted constant, on the binding and kinetic energies of Hartree–Fock orbitals from PySCF 2.15.1. Those are in def2-TZVP. The level with the largest share (96%) of the orbital that ωB97X-D3(BJ)'s ion lacks is moved to ωB97M-V's vertical ionisation energy, as is any that lies above that, and the others keep Hartree–Fock's energies, which are often too deep. The rates depend strongly on those levels, so they're rougher than the peak. It's the total over all the ions that a collision gives, but leaves out excitation followed by autoionisation. Orbitals of like energies are listed together. Atoms beyond Ne have that basis uncontracted, and SBKJC core potentials, after Huo and Kim (Chem. Phys. Lett. 319, 576). Ionisation from those cores is left out.", "on_G₀W₀'s_levels": "The same sum, on ωB97X-D3(BJ)'s orbitals in that basis, with their binding energies from PySCF's G₀W₀ (density-fitted, by analytic continuation), and with no level moved. Each estimates a band of the photoelectron spectrum, without spin–orbit coupling, though beyond about 20 eV a real band often breaks up into satellites. Levels that DFT puts deeper than 40 eV only keep DFT's energies, and are marked so. A level's make-up is Löwdin's, in the free atoms' orbitals. Each spin has levels of its own, which only roughly stand for the ion's multiplets.", "dipole_and_polarisability": "ωB97M-V without its VV10 term, in PySCF, with all electrons in x2c-TZVPPall and diffuse functions. The polarisability is the electronic part alone, from the dipole in small static fields."}, "checks_against_measurements": ["On 1 measured peak cross section of a transition metal's compound, BEB on Hartree–Fock's levels is off by 0.30 Å² (2.0%), but that is too few to judge. BEB on G₀W₀'s levels is off by 9.7%.", "The rates, and the cross sections away from the peak, aren't checked.", "On 23 measured first photoelectron bands of transition metals' compounds (mostly closed shells), G₀W₀ is off by a mean of 0.25 eV (2.6%) and at most 0.7 eV, which passes the limit of 5% that was set beforehand. Their deeper levels aren't checked.", "On 16 measured polarisabilities (of hydrides, halides, three metallocenes and OsO4), ωB97M-V is off by a mean of 0.31 Å³ (3.6%), which passes the limit of 6% that was set beforehand, as do its trends. It had no case like this one, so this counts as unchecked."], "doubts": ["Some of these results are doubtful; see the notes after them."], "vertical_ionisation_energy_eV": {"ωB97M-V": 9.92, "PBE0-D3(BJ)": 9.82, "r²SCAN-D4": 9.38, "B2GP-PLYP-D3(BJ)": 9.46, "CCSD(T)": 9.65}, "Hartree–Fock_orbitals_[binding_eV,kinetic_eV,electrons]": [[13.0, 79.1, 1, "moved to the ionisation energy"], [15.2, 62.3, 1], [16.2, 68.5, 4], [16.8, 75.8, 1], [17.2, 84.0, 1], [18.1, 82.9, 5], [18.6, 78.7, 3], [19.4, 75.2, 5], [19.7, 74.8, 1], [20.1, 75.2, 2], [20.6, 73.0, 1], [35.1, 83.0, 1], [35.9, 84.9, 1], [42.5, 106.6, 4], [43.3, 106.1, 2], [54.8, 51.4, 2], [57.3, 50.5, 3], [57.9, 50.4, 1], [86.8, 33.2, 1], [88.6, 33.0, 1], [562.2, 794.6, 2], [716.0, 1013.4, 6]], "BEB_cross_section_Å²": {"10 eV": 0.00258, "12 eV": 0.0761, "15 eV": 0.183, "20 eV": 0.813, "30 eV": 3.09, "50 eV": 5.6, "70 eV": 6.74, "100 eV": 7.34, "200 eV": 6.86, "500 eV": 4.59, "1000 eV": 2.93}, "its_peak": {"eV": 118, "Å²": 7.41}, "BEB_rate_coefficient_for_Maxwellian_electrons_m³_per_s": {"kT = 2 eV": {"value": 4e-17, "with_the_methods'_highest_and_lowest_ionisation_energies": [4e-17, 5.4e-17]}, "kT = 3 eV": {"value": 4.1e-16, "with_the_methods'_highest_and_lowest_ionisation_energies": [4.1e-16, 4.7e-16]}, "kT = 5 eV": {"value": 3.8e-15, "with_the_methods'_highest_and_lowest_ionisation_energies": [3.8e-15, 4.1e-15]}, "kT = 10 eV": {"value": 2.9e-14, "with_the_methods'_highest_and_lowest_ionisation_energies": [2.9e-14, 3e-14]}}, "on_G₀W₀'s_levels": {"G₀W₀_levels_[binding_eV,kinetic_eV,electrons,make-up]": [[9.8, 79.0, 1, "62% Mo 4d, 28% F 2p"], [14.2, 72.2, 4, "57% O 2p, 37% F 2p"], [14.5, 78.6, 2, "50% O 2p, 40% F 2p"], [14.9, 85.6, 1, "97% F 2p"], [15.5, 84.2, 4, "94% F 2p"], [15.7, 83.8, 1, "93% F 2p"], [16.2, 82.3, 2, "90% F 2p"], [16.4, 71.6, 1, "71% F 2p, 20% Mo 4d"], [16.9, 70.1, 4, "62% F 2p, 25% Mo 4d"], [17.1, 78.1, 2, "71% F 2p"], [17.3, 73.0, 2, "63% F 2p, 24% Mo 4d"], [17.6, 75.8, 1, "65% F 2p, 22% Mo 4d"], [29.6, 85.5, 2, "80% O 2s"], [36.4, 108.2, 4, "91% F 2s"], [37.0, 107.6, 2, "90% F 2s"], [48.9, 50.6, 2, "96% Mo 4p", "DFT's"], [50.1, 50.1, 4, "94% Mo 4p", "DFT's"], [76.6, 33.2, 2, "97% Mo 4s", "DFT's"], [525.2, 793.8, 2, "100% O 1s", "DFT's"], [674.3, 1012.9, 6, "100% F 1s", "DFT's"]], "BEB_cross_section_Å²": {"10 eV": 0.00689, "12 eV": 0.0829, "15 eV": 0.265, "20 eV": 1.7, "30 eV": 4.44, "50 eV": 7.3, "70 eV": 8.54, "100 eV": 9.1, "200 eV": 8.27, "500 eV": 5.43, "1000 eV": 3.45}, "its_peak": {"eV": 109, "Å²": 9.12}, "BEB_rate_coefficient_for_Maxwellian_electrons_m³_per_s": {"kT = 2 eV": 6.1e-17, "kT = 3 eV": 6.8e-16, "kT = 5 eV": 6.1e-15, "kT = 10 eV": 4.3e-14}, "agreement": "Its first level, at 9.80 eV, is 1% below ωB97M-V's vertical ionisation energy. Its peak is 23% above that on Hartree–Fock's levels, and its rate at kT = 3 eV is 67% above theirs."}, "in_ωB97M-V": {"dipole_moment_D": 1.35, "mean_polarisability_Å³": 5.9}, "atoms_in_ωB97X-D3(BJ)_Å": "Mo 0.000 0.000 0.000; O -0.035 1.241 -1.078; F -0.845 0.085 1.645; F 1.768 -0.505 0.240; F -0.523 -1.546 -0.881", "notes_on_the_results": {"doubts": ["CCSD(T) is unsure, since its triples move it by 0.60 eV for the vertical ionisation energy."]}, "run_times": ["ωB97X-D3(BJ) relaxations of a neutral species, with its vibrations, and its single points in four functionals and with spin–orbit coupling, and its ions at that structure, its Hartree–Fock orbitals and its dipole in small fields, in PySCF (5 atoms): 793 s on 4 vCPUs (AMD EPYC).", "ωB97X-D3(BJ) single points of a neutral and its cation, with the neutral's Hartree–Fock orbitals and G0W0 levels, in PySCF (5 atoms): 59 s on 4 vCPUs (Intel Xeon)."]}